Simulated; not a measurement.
{"formula": "BaBi2S4", "space_group": "Cc", "property": "relaxed structure and formation energy", "method": {"name": "r²SCAN+rVV10", "program": "dft"}, "notes": ["A learned potential took the relaxation's first steps, and DFT finished it. No distortion of lower symmetry was looked for, except any that an order of spins or orbitals brings, so the crystal may be unstable against one.", "The values with spin–orbit coupling rest on a further run, with no atom moved. All the others leave it out. In our tests on four compounds of Pb, formation energies lay 0.12 eV per atom below measured enthalpies on average without the coupling, and 0.03 below with it.", "The hull is built from a list of measured and predicted phases of these elements, in the same method. Most of those were relaxed by a learned potential and then loosely by DFT, which in a few left the potential's cell as it was.", "Without spin–orbit coupling, which lowers free atoms of Tl, Pb, Bi and Po, the cohesive energy is too high.", "A label such as Bi1 counts that element's sites, in the structure's order.", "The formation energy is relative to bcc Ba, rhombohedral Bi and orthorhombic S₈.", "Without spin–orbit coupling, the gap in r²SCAN+rVV10 of a compound of Pb, Bi or Po can be far wider than the real one, as it is in PbTe and Bi₂Te₃.", "With spin–orbit coupling a gap in r²SCAN+rVV10 is usually too narrow, so it needn't be nearer the real one than the gap without."], "caution": "Some of these results are doubtful; see the notes after them.", "structure": {"cell": {"a": 8.977, "b": 12.943, "c": 7.964, "beta": 125.48}, "sites": [["Ba", "4a", 0, 0.1277, 0], ["Bi", "4a", 0.0405, 0.481, 0.8421], ["Bi", "4a", 0.2164, 0.2188, 0.7022], ["S", "4a", 0.0408, 0.3279, 0.2348], ["S", "4a", 0.2524, 0.0234, 0.8577], ["S", "4a", 0.2873, 0.4406, 0.714], ["S", "4a", 0.3497, 0.2642, 0.0832]], "relaxed_in": "r²SCAN+rVV10", "before_relaxation": {"source": "a calculated one from the Alexandria database", "space_group": "Cc", "cell": {"a": 8.844, "b": 13.243, "c": 7.891, "beta": 119.88}, "sites": [["Ba", "4a", 0, 0.1141, 0], ["Bi", "4a", 0.0756, 0.4287, 0.9391], ["Bi", "4a", 0.2549, 0.1971, 0.7206], ["S", "4a", 0.0567, 0.3191, 0.2293], ["S", "4a", 0.2562, 0.017, 0.8589], ["S", "4a", 0.2685, 0.4441, 0.7087], ["S", "4a", 0.3404, 0.2666, 0.069]]}}, "values": {"formation_energy_eV_per_atom": -1.028, "energy_above_hull_meV_per_atom": 56, "cohesive_energy_eV_per_atom": 3.83, "band_gap_eV": 2.11, "gap_is_direct": true, "least_direct_gap_eV": 2.11, "density_g_per_cm3": 6.03, "volume_Å3_per_atom": 26.91, "magnetic_order": "none", "formation_energy_with_spin_orbit_eV_per_atom": -0.939, "band_gap_with_spin_orbit_eV": 1.62, "least_direct_gap_with_spin_orbit_eV": 1.68, "dimensions_of_bonding": 3, "is_polar": true, "nearest_neighbours_Å": {"Bi–S": 2.6, "Ba–S": 3.09}, "neighbours": {"Ba": "8 S at 3.09 to 3.42 Å", "Bi1": "5 S at 2.62 to 3.16 Å [3 more S at 3.62 to 3.70 Å]", "Bi2": "6 S (5 at 2.60 to 2.93 and 1 at 3.39 Å)", "S1": "3 Bi (1 at 2.62, 1 at 2.83 and 1 at 3.39 Å) and 2 Ba at 3.09 and 3.42 Å", "S2": "3 Bi (1 at 2.72, 1 at 2.75 and 1 at 3.16 Å, the nearest two 92° apart) and 2 Ba at 3.10 and 3.35 Å", "S3": "3 Bi (1 at 2.66, 1 at 2.93 and 1 at 2.97 Å) and 2 Ba at 3.11 and 3.33 Å", "S4": "2 Bi at 2.60 and 2.86 Å and 2 Ba at 3.10 and 3.32 Å"}, "shortest_distances_of_other_pairs_Å": {"Bi–Bi": 3.93}, "lowest_mixture_of_other_formulas": [{"formula": "Bi2S3", "space_group": "Pnma", "share_of_atoms": 0.714, "formation_energy_eV_per_atom": -0.454, "structure_is_from": "the Materials Project"}, {"formula": "BaS", "space_group": "Fm-3m", "share_of_atoms": 0.286, "formation_energy_eV_per_atom": -2.448, "structure_is_from": "the Materials Project"}], "energy_above_that_mixture_meV_per_atom": -4}, "notes_on_the_results": {"notes": ["The crystal's relaxation moved far from the starting structure.", "Through its 8 S, Ba shares faces with 3 Bi, edges with 4 Ba and 1 Bi, and corners with 11 Bi. Through its 5 S, Bi1 shares a face with 1 Ba, edges with 1 Ba and 4 Bi, and corners with 5 Ba and 2 Bi (Bi–S–Bi 90 to 111°). Through its 6 S, Bi2 shares faces with 2 Ba, edges with 4 Bi, and corners with 6 Ba and 2 Bi (Bi–S–Bi 90 to 111°).", "The crystal lies 56 meV per atom above another structure of this formula, one from the Materials Project in space group P-6. That structure has a formation energy of −1.084 eV per atom and 27.0 Å³ per atom, and is listed with 63 atoms in its primitive cell. On its own mesh of k-points, that structure's gap is 1.5 eV in r²SCAN+rVV10.", "No moments survive from a start with parallel spins.", "The band gap is direct, at the zone-boundary point k = (0.5, 0.5, −0.5). The valence bands are as high at a point near k = (0.48, 0, 0.25), to within 0.01 eV. Here k is in the reciprocal axes of the conventional cell."], "on_the_method": {"known_error": "On compounds with a large volume per atom in our tests, it missed measured formation enthalpies by 0.06 eV per atom and volumes by 1.7% on average. Its competing phases and elements may have used any of our builds. Put on one zero, their energies agreed within 0.13 meV per atom in nine of ten, but about one magnetic run in fifty ended in another state."}}, "run_times": {"relaxation_and_ground_state": ["The learned potential PET-MAD, first guess at the structure, which DFT may not use (14 atoms): 12 s on 4 vCPUs (Intel Xeon).", "r²SCAN+rVV10 single point, 2 runs (14 atoms, 3×3×3 k-mesh): 21 s and 35 s (spin-polarised) on 4 vCPUs (Intel Xeon).", "r²SCAN+rVV10 single point (14 atoms, 96 k-points): 12 s on 16 vCPUs (Intel Xeon).", "r²SCAN+rVV10 relaxation, 2 runs (14 atoms, 3×3×3 k-mesh): 11 s (2 steps) and 33 s (12 steps) on 16 vCPUs (Intel Xeon).", "r²SCAN+rVV10 single point with band energies (14 atoms, 3×3×3 k-mesh, bands at 74 k-points): 15 s on 16 vCPUs (Intel Xeon).", "r²SCAN+rVV10 single point with band energies (14 atoms, 3×3×3 k-mesh, bands at 18 k-points): 30 s on 4 vCPUs (Intel Xeon).", "r²SCAN+rVV10+SOC single point with band energies, 2 runs (14 atoms, 3×3×3 k-mesh): 21 s (with a search for the band edges over many further k-points) and 22 s (bands at 11 k-points) on 16 vCPUs (Intel Xeon).", "Together these used 37 vCPU-minutes."]}}